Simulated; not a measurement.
{"molecule": "MgMe", "what": "The cross section and rate for the ionisation of methylmagnesium by electrons, with its polarisability, in the gas", "formula": "CH3Mg", "ligands": {"Me": "methyl"}, "about": "Each species is calculated as one molecule in vacuum, in its lowest form found. Molecules are chosen to fill series, and some have never been made.", "series": ["The ions of MMe, in the gas", "The ions of MgX, in the gas"], "method": {"structure": "The lowest form found of the neutral, a doublet, from starts that the learned potential OrbMol-v2 proposed. It was relaxed in ωB97X-D3(BJ), in PySCF.", "cross_section": "The binary-encounter-Bethe (BEB) model of Kim and Rudd (Phys. Rev. A 50, 3954), a formula with no fitted constant, on the binding and kinetic energies of Hartree–Fock orbitals from PySCF 2.15.1. Those are in def2-TZVP. The level with the largest share (97%) of the orbital that ωB97X-D3(BJ)'s ion lacks is moved to ωB97M-V's vertical ionisation energy, as is any that lies above that, and the others keep Hartree–Fock's energies, which are often too deep. The rates depend strongly on those levels, so they're rougher than the peak. It's the total over all the ions that a collision gives, but leaves out excitation followed by autoionisation. Orbitals of like energies are listed together. Atoms beyond Ne have that basis uncontracted, and SBKJC core potentials, after Huo and Kim (Chem. Phys. Lett. 319, 576). Ionisation from those cores is left out.", "on_G₀W₀'s_levels": "The same sum, on ωB97X-D3(BJ)'s orbitals in that basis, with their binding energies from PySCF's G₀W₀ (density-fitted, by analytic continuation), and with no level moved. Each estimates a band of the photoelectron spectrum, without spin–orbit coupling, though beyond about 20 eV a real band often breaks up into satellites. Levels that DFT puts deeper than 40 eV only keep DFT's energies, and are marked so. A level's make-up is Löwdin's, in the free atoms' orbitals. Each spin has levels of its own, which only roughly stand for the ion's multiplets.", "dipole_and_polarisability": "ωB97M-V without its VV10 term, in PySCF, with all electrons in x2c-TZVPPall and diffuse functions. The polarisability is the electronic part alone, from the dipole in small static fields."}, "checks_against_measurements": ["On 13 measured peak cross sections of main-group molecules (etchants, CO2 and halides of Si, Ga, Ge and Sn), BEB on Hartree–Fock's levels is off by a mean of 1.54 Å² (20.6%), and it misses the limits that were set beforehand (20% in values, 50% in their differences, and 85% of those with the right sign). Its mean signed error is -9.8%, and its largest is 3.71 Å². Its differences between related molecules are 38% off, and 10 of the 11 that are clearly not zero have the right sign. On those 13, BEB on G₀W₀'s levels is off by 22.7%, and misses the limits too. On 7 more (alcohols, oxides of nitrogen and C2H2), which are too few to judge, the two are off by 12.5% and 20.6%, or 16.1% and 19.5% with a rough value for SiMe4.", "The rates, and the cross sections away from the peak, aren't checked.", "On 240 measured photoelectron bands up to 20 eV, of 50 small closed-shell molecules with no metal (matched in order), G₀W₀ is off by a mean of 0.24 eV (1.6%) and at most 1.0 eV, which passes the limit of 3% that was set beforehand. On 58 measured first bands of closed shells, many with heavy atoms, G₀W₀ is off by a mean of 0.15 eV (1.3%) and at most 0.5 eV, which passes the limit of 3% that was set beforehand. Radicals' aren't checked.", "On 16 measured polarisabilities (of hydrides, halides, three metallocenes and OsO4), ωB97M-V is off by a mean of 0.31 Å³ (3.6%), which passes the limit of 6% that was set beforehand, as do its trends. It had no case like this one, so this counts as unchecked."], "vertical_ionisation_energy_eV": {"ωB97M-V": 6.55, "PBE0-D3(BJ)": 6.72, "r²SCAN-D4": 6.74, "B2GP-PLYP-D3(BJ)": 6.61, "CCSD(T)": 6.6}, "Hartree–Fock_orbitals_[binding_eV,kinetic_eV,electrons]": [[6.9, 8.7, 1, "moved to the ionisation energy"], [9.3, 19.4, 1], [10.6, 21.1, 1], [13.9, 24.7, 4], [23.9, 32.1, 2], [303.9, 436.0, 2]], "BEB_cross_section_Å²": {"8 eV": 0.534, "10 eV": 1.26, "12 eV": 2.05, "15 eV": 3.15, "20 eV": 4.77, "30 eV": 6.4, "50 eV": 7.15, "70 eV": 6.91, "100 eV": 6.26, "200 eV": 4.51, "500 eV": 2.47, "1000 eV": 1.46}, "its_peak": {"eV": 50, "Å²": 7.15}, "BEB_rate_coefficient_for_Maxwellian_electrons_m³_per_s": {"kT = 2 eV": {"value": 1.4e-15, "with_the_methods'_highest_and_lowest_ionisation_energies": [1.2e-15, 1.4e-15]}, "kT = 3 eV": {"value": 6e-15, "with_the_methods'_highest_and_lowest_ionisation_energies": [5.5e-15, 6e-15]}, "kT = 5 eV": {"value": 2.3e-14, "with_the_methods'_highest_and_lowest_ionisation_energies": [2.1e-14, 2.3e-14]}, "kT = 10 eV": {"value": 7.6e-14, "with_the_methods'_highest_and_lowest_ionisation_energies": [7.4e-14, 7.6e-14]}}, "on_G₀W₀'s_levels": {"G₀W₀_levels_[binding_eV,kinetic_eV,electrons,make-up]": [[6.8, 10.3, 1, "63% Mg 3s, 20% C 2p"], [9.2, 19.8, 1, "72% C 2p, 22% Mg 3s"], [10.0, 20.0, 1, "68% C 2p, 26% Mg 3s"], [13.2, 25.2, 4, "58% C 2p, 39% H 1s"], [21.0, 32.9, 2, "52% C 2s, 44% H 1s"], [278.0, 435.5, 2, "100% C 1s", "DFT's"]], "BEB_cross_section_Å²": {"8 eV": 0.361, "10 eV": 1.02, "12 eV": 1.85, "15 eV": 3.09, "20 eV": 4.78, "30 eV": 6.59, "50 eV": 7.41, "70 eV": 7.18, "100 eV": 6.51, "200 eV": 4.7, "500 eV": 2.58, "1000 eV": 1.52}, "its_peak": {"eV": 51, "Å²": 7.41}, "BEB_rate_coefficient_for_Maxwellian_electrons_m³_per_s": {"kT = 2 eV": 1.1e-15, "kT = 3 eV": 5.3e-15, "kT = 5 eV": 2.2e-14, "kT = 10 eV": 7.7e-14}, "agreement": "Its first level, at 6.83 eV, is 4% above ωB97M-V's vertical ionisation energy. Its peak is 4% above that on Hartree–Fock's levels, and its rate at kT = 3 eV is 10% below theirs."}, "in_ωB97M-V": {"dipole_moment_D": 1.06, "mean_polarisability_Å³": 11.5}, "atoms_in_ωB97X-D3(BJ)_Å": "Mg 0.000 0.000 0.000; C -0.605 1.228 -1.602; H -1.585 1.676 -1.404; H -0.678 0.654 -2.531; H 0.110 2.042 -1.763", "run_times": ["ωB97X-D3(BJ) relaxations of a neutral species, with its vibrations, and its single points in four functionals and with spin–orbit coupling, and its ions at that structure, its Hartree–Fock orbitals and its dipole in small fields, in PySCF (5 atoms): 64 s on 4 vCPUs (AMD EPYC).", "ωB97X-D3(BJ) single points of a neutral and its cation, with the neutral's Hartree–Fock orbitals and G0W0 levels, in PySCF (5 atoms): 14 s on 4 vCPUs (AMD EPYC)."]}